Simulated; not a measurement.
{"material": "Hf₅Sn₃ on AlN(000-1)", "family": "contacts to nitride semiconductors", "design": {"semiconductor": "AlN", "face": "(000-1)", "contact": "Hf5Sn3"}, "name": "Hf₅Sn₃ on AlN(000-1)", "semiconductor": "AlN", "semiconductor_face": "(000-1)", "contact": "Hf5Sn3", "contact_structure": "relaxed from COD 1523285", "contact_space_group": "P6_3/mcm", "spin": "none, so any magnetic order is left out", "terminating_element": null, "segregated_element": null, "method": "Periodic cells of alternating semiconductor and contact, each with two interfaces and its own orientation of the contact, which takes the strain. The learned potential PET-MAD chose each cell's endings and arrangement. Our DFT code then relaxed all but the semiconductor's middle in r²SCAN (PAW, 480 eV). A barrier joins r²SCAN's Fermi level to the bulk's HSE06 band edges through the electrostatic potential in that middle, with spin–orbit coupling in the valence edge. It is the named face's, and the interface energy is the mean of that face's and the opposite one's. The interface energy is against the bulk semiconductor and the strained contact, whose strain energy is the learned potential's, at the chemical potentials given, which are in the middle of any range that is left free, and against the pure element for any added atoms. That with no reservoir has each cell at the potentials that favour it least, of those that the two crystals allow. A relaxation has settled once its forces are under 0.12 eV/Å and the next step promises under 0.03 eV, or once they are under 0.35 eV/Å and two steps have gained under 0.03 eV.", "check_against_measurements": {"summary": "This method failed its comparison with measurements on such contacts. Against published electron barriers of 13 contacts on GaN and AlN, it was 1.16 eV off (root mean square), though studies of n-type and p-type layers differ by more than that among themselves. Within one study, the difference between two contacts was 1.00 eV off, which is worse than the 0.42 eV of predicting none. AlGaN₂, BN, most compounds and interface energies are unchecked. That comparison came before the search was made to favour stoichiometric faces, and a rerun of most of its cases was still worse than predicting none. The calculated gaps of GaN and AlN are 3.15 and 5.61 eV, against a measured 3.43 (Liu et al., MRS Proceedings) and 6.02 (Physical Review B 82, 075208, 2010). So these values are this method's, and aren't known to be a real contact's.", "properties": {}}, "notes": ["with one cell, the barrier is that of the arrangement found, and another search could give a different one", "on this polar face the barrier is rough, as the potential's slope in the semiconductor's middle is followed in a straight line to the face", "every interface is clean and at 0 K; the search lets the outer 3 to 4 Å of each crystal mix, which for a reactive metal can take up most or all of the contact, as that may be only 11 Å thick", "the search is short and can miss the lowest arrangement, and the barriers have no image lowering or band bending", "the k-mesh is shifted to leave out the zone's centre, so states at a band's very edge aren't sampled; a negative barrier means that the Fermi level lies in the band, and its size is rough", "VASP supplied the band edges' small steps from the k-mesh to the true extrema, and the spin–orbit shift", "in choosing the cells, any more or less N than a stoichiometric face has was priced at whichever end of the semiconductor's range of chemical potentials favours it least", "the search could add or remove outer atoms, so the element that meets the contact needn't be the one that usually ends this face"], "electron_barrier_eV": 2.49, "hole_barrier_eV": 3.12, "hse06_band_gap_eV": 5.61, "interface_energy_J_per_m2": 1.86, "interface_energy_with_no_reservoir_J_per_m2": 1.88, "values_are": "means over the cells", "cells_without_a_result": 0, "barrier_standard_error_eV": 0.27, "barrier_standard_error_is": "from the 0.27 eV by which such a contact's cells usually scatter", "chemical_potentials_against_the_elements_eV": {"Al": -1.63, "N": -1.63, "Hf": -0.38, "Sn": -0.64}, "cells": [{"contact_face": "(0001)", "contact_strains_percent": [-2.2, -2.2], "area_angstrom2": 58.5, "formula": "Al63Hf23N63Sn14", "electron_barrier_eV": 2.49, "hole_barrier_eV": 3.12, "interface_energy_J_per_m2": 1.86, "rough_electron_barrier_at_the_opposite_face_eV": 2.18, "k_mesh": [4, 4, 1], "largest_force_eV_per_angstrom": 0.101, "relaxation_settled": true, "thickest_mixed_layer_angstrom": 0.0, "contact_atoms": 37, "contact_atoms_over_3.6_angstrom_from_the_semiconductors": 24, "structure_from_the_learned_potential": {"lattice_angstrom": [[6.212, 5.38, 0.0], [-7.765, 2.69, 0.0], [-1.492, -2.461, 36.474]], "species": ["Sn", "Sn", "Sn", "Hf", "Hf", "Hf", "Hf", "Hf", "Hf", "Hf", "Hf", "Sn", "Sn", "Sn", "Al", "Al", "Al", "Al", "Al", "Al", "Al", "N", "N", "N", "N", "N", "N", "N", "Al", "Al", "Al", "Al", "Al", "Al", "Al", "N", "N", "N", "N", "N", "N", "N", "Al", "Al", "Al", "Al", "Al", "Al", "Al", "N", "N", "N", "N", "N", "N", "N", "Al", "Al", "Al", "Al", "Al", "Al", "Al", "N", "N", "N", "N", "N", "N", "N", "Al", "Al", "Al", "Al", "Al", "Al", "Al", "N", "N", "N", "N", "N", "N", "N", "Al", "Al", "Al", "Al", "Al", "Al", "Al", "N", "N", "N", "N", "N", "N", "N", "Al", "Al", "Al", "Al", "Al", "Al", "Al", "N", "N", "N", "N", "N", "N", "N", "Al", "Al", "Al", "Al", "Al", "Al", "Al", "N", "N", "N", "N", "N", "N", "N", "Al", "Al", "Al", "Al", "Al", "Al", "Al", "N", "N", "N", "N", "N", "N", "N", "Hf", "Sn", "Sn", "Hf", "Hf", "Hf", "Hf", "Sn", "Sn", "Sn", "Hf", "Hf", "Hf", "Hf", "Hf", "Sn", "Hf", "Sn", "Sn", "Hf", "Hf", "Hf", "Hf"], "cartesian_positions_angstrom": [[2.216, 4.851, -15.685], [-2.156, 4.819, -15.644], [0.058, 1.046, -15.697], [-2.739, 2.035, -15.591], [-5.003, 4.628, -15.6], [0.094, 6.749, -15.652], [4.696, 4.484, -14.141], [0.059, 3.568, -14.14], [-3.199, 3.841, -12.989], [1.898, 6.27, -13.035], [-6.322, 3.314, -13.037], [-1.455, 1.56, -12.706], [2.56, 3.281, -12.697], [-0.949, 5.894, -12.728], [-4.653, 2.683, -10.457], [3.124, 5.379, -10.202], [-1.561, 8.057, -10.222], [-3.115, 5.394, -10.22], [1.566, 2.69, -10.175], [-0.004, 5.39, -10.185], [-1.557, 2.681, -10.185], [1.566, 6.291, -9.709], [-6.202, 3.566, -9.721], [-3.126, 3.588, -9.714], [0.002, 3.587, -9.673], [-1.543, 0.88, -9.614], [-1.572, 6.282, -9.623], [3.118, 3.6, -9.609], [1.564, 6.289, -7.75], [-6.205, 3.57, -7.754], [-3.121, 3.589, -7.753], [0.0, 3.588, -7.725], [-1.549, 0.891, -7.698], [-1.56, 6.279, -7.704], [3.112, 3.591, -7.694], [0.011, 5.384, -7.195], [1.551, 2.676, -7.195], [-1.562, 2.698, -7.195], [-4.657, 2.69, -7.19], [-7.754, 2.692, -7.169], [3.101, 5.386, -7.167], [-3.105, 5.37, -7.169], [-4.658, 2.69, -5.261], [-3.105, 5.374, -5.25], [-1.556, 2.694, -5.261], [0.006, 5.381, -5.261], [0.007, 0.001, -5.25], [1.552, 2.683, -5.26], [3.103, 5.384, -5.248], [-6.208, 3.585, -4.691], [3.104, 3.585, -4.698], [-3.107, 3.583, -4.692], [-1.552, 6.273, -4.697], [-1.551, 0.899, -4.698], [0.0, 3.586, -4.702], [1.551, 6.279, -4.692], [-6.212, 3.586, -2.781], [3.106, 3.586, -2.781], [-3.106, 3.586, -2.781], [-1.553, 6.276, -2.781], [-1.553, 0.897, -2.781], [0.0, 3.586, -2.781], [1.553, 6.276, -2.781], [-4.659, 2.69, -2.193], [-3.106, 5.38, -2.193], [-1.553, 2.69, -2.193], [0.0, 5.38, -2.193], [0.0, 0.0, -2.193], [1.553, 2.69, -2.193], [3.106, 5.38, -2.193], [-4.659, 2.69, -0.294], [-3.106, 5.38, -0.294], [-1.553, 2.69, -0.294], [0.0, 5.38, -0.294], [0.0, 0.0, -0.294], [1.553, 2.69, -0.294], [3.106, 5.38, -0.294], [-6.212, 3.586, 0.294], [3.106, 3.586, 0.294], [-3.106, 3.586, 0.294], [-1.553, 6.276, 0.294], [-1.553, 0.897, 0.294], [0.0, 3.586, 0.294], [1.553, 6.276, 0.294], [-6.212, 3.586, 2.193], [3.106, 3.586, 2.193], [-3.106, 3.586, 2.193], [-1.553, 6.276, 2.193], [-1.553, 0.897, 2.193], [0.0, 3.586, 2.193], [1.553, 6.276, 2.193], [-4.659, 2.69, 2.781], [-3.106, 5.38, 2.781], [-1.553, 2.69, 2.781], [0.0, 5.38, 2.781], [0.0, 0.0, 2.781], [1.553, 2.69, 2.781], [3.106, 5.38, 2.781], [-4.658, 2.69, 4.68], [-3.104, 5.379, 4.675], [-1.553, 2.69, 4.673], [0.001, 5.379, 4.674], [0.0, 0.0, 4.672], [1.553, 2.69, 4.676], [3.106, 5.379, 4.667], [-6.216, 3.586, 5.28], [3.106, 3.591, 5.28], [-3.102, 3.587, 5.279], [-1.551, 6.277, 5.279], [-1.557, 0.894, 5.281], [-0.001, 3.586, 5.28], [1.556, 6.269, 5.282], [-1.554, 6.284, 7.165], [3.11, 3.6, 7.165], [-6.22, 3.586, 7.168], [-1.561, 0.89, 7.166], [-3.1, 3.584, 7.167], [-0.002, 3.585, 7.167], [1.56, 6.266, 7.17], [-4.659, 2.681, 7.738], [1.562, 2.7, 7.764], [-3.107, 5.388, 7.765], [-0.002, 5.381, 7.784], [-1.544, 2.672, 7.783], [6.193, 5.383, 7.79], [3.113, 5.381, 7.841], [-4.656, 2.692, 9.604], [1.566, 2.682, 9.632], [-3.107, 5.375, 9.635], [0.001, 5.388, 9.659], [-1.551, 2.662, 9.668], [-0.027, 0.015, 9.68], [3.125, 5.387, 9.75], [-3.104, 3.583, 10.146], [-6.208, 3.572, 10.148], [0.009, 3.576, 10.248], [-1.568, 6.279, 10.273], [1.549, 6.302, 10.29], [3.11, 3.562, 10.333], [-1.547, 0.906, 10.443], [0.048, 3.649, 12.335], [-3.039, 3.596, 12.357], [-6.279, 3.585, 12.362], [-1.528, 6.253, 12.377], [1.491, 6.287, 12.4], [3.059, 3.521, 12.451], [-1.594, 0.93, 12.695], [-3.074, 6.757, 14.875], [0.641, 2.302, 14.955], [-3.636, 2.288, 15.027], [-1.428, 4.347, 15.144], [1.808, 4.926, 15.229], [-0.296, 7.416, 15.231], [-4.593, 4.717, 16.32], [-1.472, 1.065, 16.448], [-6.737, 3.402, 17.936], [-1.832, 6.238, 17.806], [-2.414, 3.444, 17.889], [3.134, 4.505, 17.945], [0.427, 3.625, 17.877], [1.568, 6.866, 17.983], [-1.476, 1.118, 19.371], [-4.566, 4.676, 19.349]]}, "structure_relaxed_in_r2scan": {"lattice_angstrom": [[6.212, 5.38, 0.0], [-7.765, 2.69, 0.0], [-1.512, -2.519, 36.475]], "species": ["Sn", "Sn", "Sn", "Hf", "Hf", "Hf", "Hf", "Hf", "Hf", "Hf", "Hf", "Sn", "Sn", "Sn", "Al", "Al", "Al", "Al", "Al", "Al", "Al", "N", "N", "N", "N", "N", "N", "N", "Al", "Al", "Al", "Al", "Al", "Al", "Al", "N", "N", "N", "N", "N", "N", "N", "Al", "Al", "Al", "Al", "Al", "Al", "Al", "N", "N", "N", "N", "N", "N", "N", "Al", "Al", "Al", "Al", "Al", "Al", "Al", "N", "N", "N", "N", "N", "N", "N", "Al", "Al", "Al", "Al", "Al", "Al", "Al", "N", "N", "N", "N", "N", "N", "N", "Al", "Al", "Al", "Al", "Al", "Al", "Al", "N", "N", "N", "N", "N", "N", "N", "Al", "Al", "Al", "Al", "Al", "Al", "Al", "N", "N", "N", "N", "N", "N", "N", "Al", "Al", "Al", "Al", "Al", "Al", "Al", "N", "N", "N", "N", "N", "N", "N", "Al", "Al", "Al", "Al", "Al", "Al", "Al", "N", "N", "N", "N", "N", "N", "N", "Hf", "Sn", "Sn", "Hf", "Hf", "Hf", "Hf", "Sn", "Sn", "Sn", "Hf", "Hf", "Hf", "Hf", "Hf", "Sn", "Hf", "Sn", "Sn", "Hf", "Hf", "Hf", "Hf"], "cartesian_positions_angstrom": [[2.156, 4.838, -15.723], [-2.214, 4.802, -15.692], [0.015, 1.027, -15.748], [-2.781, 2.021, -15.603], [-5.061, 4.613, -15.613], [0.028, 6.721, -15.656], [4.64, 4.461, -14.182], [-0.001, 3.539, -14.178], [-3.2, 3.893, -13.017], [1.856, 6.182, -13.036], [-6.445, 3.317, -13.05], [-1.537, 1.55, -12.722], [2.499, 3.236, -12.733], [-0.981, 5.879, -12.752], [-4.665, 2.687, -10.43], [3.11, 5.396, -10.298], [-1.54, 8.064, -10.301], [-3.115, 5.372, -10.308], [1.575, 2.684, -10.206], [-0.003, 5.4, -10.218], [-1.567, 2.675, -10.208], [1.556, 6.291, -9.678], [-6.198, 3.577, -9.673], [-3.124, 3.578, -9.681], [0.001, 3.587, -9.685], [-1.542, 0.873, -9.633], [-1.576, 6.28, -9.643], [3.125, 3.608, -9.64], [1.562, 6.287, -7.767], [-6.207, 3.573, -7.765], [-3.121, 3.589, -7.769], [0.0, 3.588, -7.761], [-1.549, 0.885, -7.744], [-1.565, 6.279, -7.75], [3.116, 3.597, -7.748], [0.004, 5.382, -7.185], [1.554, 2.686, -7.185], [-1.557, 2.693, -7.185], [-4.658, 2.689, -7.166], [-7.759, 2.688, -7.157], [3.103, 5.385, -7.158], [-3.108, 5.374, -7.16], [-4.658, 2.69, -5.268], [-3.106, 5.377, -5.264], [-1.554, 2.691, -5.275], [0.001, 5.38, -5.276], [0.003, 0.0, -5.263], [1.553, 2.689, -5.276], [3.104, 5.382, -5.263], [-6.209, 3.588, -4.68], [3.104, 3.586, -4.682], [-3.105, 3.584, -4.68], [-1.552, 6.274, -4.682], [-1.552, 0.899, -4.682], [0.0, 3.587, -4.688], [1.55, 6.277, -4.68], [-6.212, 3.586, -2.781], [3.106, 3.586, -2.781], [-3.106, 3.586, -2.781], [-1.553, 6.276, -2.781], [-1.553, 0.897, -2.781], [0.0, 3.586, -2.781], [1.553, 6.276, -2.781], [-4.659, 2.69, -2.193], [-3.106, 5.38, -2.193], [-1.553, 2.69, -2.193], [0.0, 5.38, -2.193], [0.0, 0.0, -2.193], [1.553, 2.69, -2.193], [3.106, 5.38, -2.193], [-4.659, 2.69, -0.294], [-3.106, 5.38, -0.294], [-1.553, 2.69, -0.294], [0.0, 5.38, -0.294], [0.0, 0.0, -0.294], [1.553, 2.69, -0.294], [3.106, 5.38, -0.294], [-6.212, 3.586, 0.294], [3.106, 3.586, 0.294], [-3.106, 3.586, 0.294], [-1.553, 6.276, 0.294], [-1.553, 0.897, 0.294], [0.0, 3.586, 0.294], [1.553, 6.276, 0.294], [-6.212, 3.586, 2.193], [3.106, 3.586, 2.193], [-3.106, 3.586, 2.193], [-1.553, 6.276, 2.193], [-1.553, 0.897, 2.193], [0.0, 3.586, 2.193], [1.553, 6.276, 2.193], [-4.659, 2.69, 2.781], [-3.106, 5.38, 2.781], [-1.553, 2.69, 2.781], [0.0, 5.38, 2.781], [0.0, 0.0, 2.781], [1.553, 2.69, 2.781], [3.106, 5.38, 2.781], [-4.659, 2.689, 4.69], [-3.104, 5.381, 4.684], [-1.553, 2.691, 4.681], [0.002, 5.379, 4.68], [-0.0, 0.001, 4.68], [1.553, 2.691, 4.685], [3.105, 5.38, 4.674], [-6.217, 3.588, 5.27], [3.108, 3.592, 5.269], [-3.102, 3.588, 5.268], [-1.548, 6.278, 5.268], [-1.557, 0.895, 5.266], [-0.001, 3.589, 5.27], [1.556, 6.269, 5.272], [-1.551, 6.283, 7.168], [3.111, 3.602, 7.168], [-6.22, 3.586, 7.176], [-1.56, 0.892, 7.163], [-3.098, 3.586, 7.172], [0.0, 3.59, 7.171], [1.559, 6.266, 7.175], [-4.656, 2.682, 7.712], [1.56, 2.702, 7.74], [-3.106, 5.391, 7.74], [-0.003, 5.383, 7.773], [-1.541, 2.676, 7.754], [6.192, 5.38, 7.762], [3.113, 5.386, 7.806], [-4.651, 2.692, 9.597], [1.556, 2.68, 9.629], [-3.108, 5.379, 9.631], [0.003, 5.39, 9.68], [-1.55, 2.658, 9.658], [-0.029, 0.017, 9.673], [3.13, 5.403, 9.739], [-3.094, 3.589, 10.1], [-6.206, 3.568, 10.092], [0.002, 3.575, 10.226], [-1.57, 6.281, 10.255], [1.552, 6.308, 10.253], [3.103, 3.572, 10.268], [-1.539, 0.911, 10.384], [0.034, 3.654, 12.306], [-3.136, 3.594, 12.346], [-6.261, 3.585, 12.334], [-1.545, 6.248, 12.348], [1.513, 6.236, 12.362], [3.049, 3.595, 12.359], [-1.593, 0.887, 12.668], [-3.135, 6.67, 14.868], [0.577, 2.253, 14.932], [-3.707, 2.197, 15.024], [-1.531, 4.234, 15.135], [1.772, 4.835, 15.176], [-0.352, 7.344, 15.235], [-4.664, 4.622, 16.295], [-1.514, 0.997, 16.44], [-6.807, 3.334, 17.928], [-1.893, 6.155, 17.803], [-2.472, 3.365, 17.892], [3.066, 4.431, 17.911], [0.353, 3.595, 17.833], [1.511, 6.808, 17.967], [-1.55, 1.035, 19.345], [-4.633, 4.609, 19.322]]}}], "run_times": ["structure search with the learned potential PET-MAD (163 atoms): 593 s on 16 vCPUs (Intel Xeon).", "r²SCAN relaxation in our DFT code (163 atoms): 430 s on 16 vCPUs (Intel Xeon).", "r²SCAN single point in our DFT code (163 atoms): 971 s on 16 vCPUs (Intel Xeon)."]}